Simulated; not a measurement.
{"formula": "Sr2MgAu4Al3", "space_group": "P-4m2", "property": "surface energy and work function", "of": {"face": "(1 0 0)", "terminations": ["SrMgAu2Al, with SrAu2Al2 at 2.28 Å beneath it as cut", "SrAu2Al2, with SrMgAu2Al at 2.28 Å beneath it as cut"]}, "method": {"name": "r²SCAN on a slab", "program": "dft", "known_error": "In our r²SCAN tests, work functions were 0.2 eV too low on average and up to 0.7 (37 faces of 16 crystals), and five elements' mean surface energies within 21% of measurement; compounds' are untested."}, "notes": ["The surface stress is rough: in our test on one face of a metal, it went from 0.8 to 1.9 N/m with the mesh and the thickness.", "The cut breaks 12.5 Sr–Au (3.42 to 3.47 Å), 10.4 Sr–Al (3.47 to 3.54 Å), 6.3 Au–Al (2.61 to 2.69 Å), 4.2 Mg–Al (3.23 Å), 2.1 Mg–Au (2.69 Å) and 2.1 Sr–Mg (3.54 Å) bonds per nm², for the two new faces together.", "The slab's two sides differ, so its energy and stress are their means, and any pair of numbers is in the order of the terminations.", "The slab is bare and stoichiometric. A learned potential (PET-OMat) chose its cut and starting positions, from which r²SCAN relaxed it, with its middle held. A reconstruction may have been missed, and no other thickness was tried.", "The values leave out spin–orbit coupling."], "structure": {"cell": {"a": 4.567, "c": 10.482}, "sites": [["Sr", "2g", 0, 0.5, 0.2577], ["Mg", "1a", 0, 0, 0], ["Au", "1c", 0.5, 0.5, 0.5], ["Au", "1d", 0, 0, 0.5], ["Au", "2g", 0, 0.5, 0.8645], ["Al", "1b", 0.5, 0.5, 0], ["Al", "2g", 0, 0.5, 0.6205]], "relaxed_in": "r²SCAN", "starting_structure": "a calculated one from the Alexandria database", "slab": {"atoms": 30, "thickness_A": 13.7, "surface_cell": {"a": 4.57, "b": 10.48, "gamma": 90.0}}}, "values": {"mean_surface_energy_J_per_m2": 0.92, "work_function_eV": [3.56, 3.69], "mean_tensile_surface_stress_averaged_over_directions_N_per_m": 0.4, "outer_atoms_move_out_from_slab_middle_A": [{"Sr": -0.08, "Mg": -0.1, "Au": {"least": -0.36, "greatest": -0.08}, "Al": 0.15}, {"Sr": 0.01, "Au": -0.1, "Al": {"least": -0.23, "greatest": 0.12}}]}, "ground_state": {"method": "r²SCAN", "program": "dft", "energy_above_hull_meV_per_atom": 12, "magnetic_order": "none"}, "run_times": {"this_property": ["The learned potential PET-OMat, first guess at the structure, which DFT may not use (10 atoms): 8 s on 4 vCPUs (Intel Xeon).", "The learned potential PET-OMat, screening and relaxations of candidate slabs, 3 runs (at most 112 atoms): from 44 s (1 face) to 4.1 min (13 faces) on 16 vCPUs (AMD EPYC), summing to 5.6 min.", "r²SCAN relaxation in a fixed cell, 4 runs (cell with vacuum): from 17 s (10 atoms, 64 k-points, 4 steps) to 76 s (40 atoms, 18 k-points, 5 steps) on 16 vCPUs (AMD EPYC), summing to 2.7 min.", "r²SCAN single point, 5 runs: from 13 s (10 atoms, 1,008 k-points) to 87 s (40 atoms, 45 k-points, cell with vacuum) on 16 vCPUs, summing to 4.0 min.", "r²SCAN single point, 2 runs (10 atoms, 144 k-points, cell with vacuum): 60 to 62 s each on 4 vCPUs (Intel Xeon).", "Together these used 3.4 vCPU-hours.", "These runs were for 4 cuts of its faces together."]}}